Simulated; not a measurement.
{"formula": "Ca5GaCl5", "space_group": "C2/m", "property": "spin–orbit splittings at the band edges", "method": {"name": "r²SCAN with spin–orbit coupling", "program": "dft", "known_error": "In our tests on 11 semiconductors with no atom heavier than tellurium, r²SCAN's split-off energies were typically 5% under the measured ones (in Carrier and Wei, arXiv:cond-mat/0403409), while its gaps are usually too narrow, and its spin splittings have had only one test against measurement (Sakano et al., arXiv:1205.3005)."}, "notes": ["The bands, and so the gap, were made self-consistent with spin–orbit coupling, with no atom moved.", "The crystal has an inversion, which with time reversal keeps every level twofold, so no band's spins are split.", "Coordinates of k are in the reciprocal axes of the conventional cell."], "caution": "The crystal's structure or ground state is in some doubt; see the notes after the results.", "values": {"r²SCAN_gap_without_the_coupling_eV": 0.65, "r²SCAN_gap_with_the_coupling_eV": 0.65, "valence_top_at": "near k = (0.83, 0, −0.33)", "conduction_bottom_at": "zone-boundary point k = (1, 0, 0)", "valence_spin_splitting_meV": 0, "valence_spin_splitting_coefficient_α_eV_Å": 0, "conduction_spin_splitting_meV": 0, "conduction_spin_splitting_coefficient_α_eV_Å": 0}, "structure": {"cell": {"a": 13.588, "b": 5.68, "c": 8.299, "beta": 107.79}, "sites": [["Ca", "2a", 0, 0, 0], ["Ca", "4i", 0.3489, 0, 0.6826], ["Ca", "4i", 0.3496, 0, 0.1675], ["Ga", "2b", 0, 0.5, 0], ["Cl", "2d", 0, 0.5, 0.5], ["Cl", "4i", 0.1833, 0, 0.8371], ["Cl", "4i", 0.2012, 0, 0.3526]], "relaxed_in": "r²SCAN+rVV10", "starting_structure": "a guess, made by putting other elements into a known structure and scaling its cell"}, "ground_state": {"method": "r²SCAN+rVV10", "program": "dft", "energy_above_hull_meV_per_atom": 54, "magnetic_order": "none"}, "notes_on_the_results": {"notes": ["Without the coupling, neither edge is a threefold level that lies clear of the other bands, so no split-off energy is given.", "The remaining notes are on the crystal's structure and ground state.", "At its size, the gap in r²SCAN+rVV10 is typically 20 to 40% too narrow, by our tests, and can be under half the real one."]}, "run_times": {"this_property": ["r²SCAN single point, 2 runs (11 atoms): 13 s (36 k-points) and 14 s (135 k-points) on 4 vCPUs (Intel Xeon).", "r²SCAN single point with band energies (11 atoms, 72 k-points, bands at 139 k-points): 14 s on 16 vCPUs (Intel Xeon).", "r²SCAN single point with band energies, 2 runs (11 atoms, 72 k-points): 16 s (bands at 20 k-points) and 28 s (bands at 33 k-points) on 4 vCPUs (Intel Xeon).", "r²SCAN+SOC single point with band energies (11 atoms, 50 k-points, with a search for the band edges over many further k-points): 21 s on 16 vCPUs (Intel Xeon).", "Together these used 14 vCPU-minutes."]}}